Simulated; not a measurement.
{"formula": "Y3AlTe6", "space_group": "Cmc2_1", "property": "band gap under pressure", "method": {"name": "r²SCAN+rVV10, from cells of slightly less and more volume with the shape and atoms relaxed, at 0 K", "program": "dft", "known_error": "In our tests of r²SCAN on nine mostly stiff crystals without moments, the gap's dE/d ln V was on average 1.0 eV from the measured one and its dE/dP 7 meV per GPa, though a soft crystal's error per GPa can be many times that."}, "notes": ["The slopes leave out spin–orbit coupling, which can change them.", "The remaining notes are on the crystal's structure and ground state.", "The gap in r²SCAN+rVV10 is typically 20 to 30% too narrow, by our tests.", "With spin–orbit coupling a gap in r²SCAN+rVV10 is usually too narrow, so it needn't be nearer the real one than the gap without."], "caution": "The crystal's structure or ground state is in some doubt; see the notes after the results.", "structure": {"cell": {"a": 12.063, "b": 14.838, "c": 7.194}, "sites": [["Y", "4a", 0, 0.0947, 0], ["Y", "8b", 0.1806, 0.4031, 0.1102], ["Al", "4a", 0, 0.2943, 0.6467], ["Te", "4a", 0, 0.2791, 0.2856], ["Te", "4a", 0, 0.4589, 0.791], ["Te", "8b", 0.164, 0.0387, 0.3029], ["Te", "8b", 0.1698, 0.2303, 0.8287]], "relaxed_in": "r²SCAN+rVV10", "starting_structure": "a calculated one from the Alexandria database"}, "values": {"gap_slope_with_pressure_meV_per_GPa": -54.1, "gap_slope_with_log_volume_eV": 2.46, "least_direct_gap_slope_with_log_volume_eV": 2.46, "hydrostatic_bulk_modulus_GPa": 45.5}, "ground_state": {"method": "r²SCAN+rVV10", "program": "dft", "energy_above_hull_meV_per_atom": 42, "band_gap_eV": 1.33, "band_gap_with_spin_orbit_eV": 1.18, "magnetic_order": "none"}, "notes_on_the_results": {"notes": ["With 2% less and more volume (steps of 0.02 in ln V), and the shape and atoms relaxed, the pressure changes by +0.95 and −0.87 GPa, which is a bulk modulus of 45.5 GPa. Each 1% of volume changes a by 0.27%, b by 0.40% and c by 0.34%.", "The r²SCAN+rVV10 gap changes by −50 meV when squeezed and by +48 meV when stretched, so dE/d ln V is 2.46 eV and dE/dP is −54.1 meV per GPa.", "The gap stays direct, so the least direct gap has nearly the same slope.", "The remaining notes are on the crystal's structure and ground state.", "The ground state's band edges weren't searched for again with spin–orbit coupling, so its gap with that may be too wide."]}, "run_times": {"this_property": ["r²SCAN+rVV10 relaxation in a fixed cell, 6 runs (20 atoms, 72 k-points): from 23 s (1 step) to 1.7 min (4 steps) on 16 vCPUs (Intel Xeon), summing to 6.3 min.", "r²SCAN+rVV10 single point with band energies, 3 runs (20 atoms, 16 k-points, bands at 21 k-points): 16 to 17 s each on 16 vCPUs (Intel Xeon), summing to 50 s.", "Together these used 1.9 vCPU-hours."]}}